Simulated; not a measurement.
{"formula": "SrLa2Zn", "space_group": "P4mm", "property": "electric field gradients and quadrupole couplings", "method": {"name": "r²SCAN", "program": "dft", "known_error": "These runs use the DFT code's usual PAW data, as the ground state did."}, "notes": ["The gradients are for atoms at rest. Vzz is the tensor's principal value of largest size. A coupling is the size of eQVzz/h, for the isotope's tabulated quadrupole moment Q (Stone, IAEA, INDC(NDS)-0833, 2021). A site's number counts its element's sites in the structure's order."], "caution": "Some of these results are doubtful; see the notes after them.", "structure": {"cell": {"a": 3.826, "c": 9.621}, "sites": [["Sr", "1a", 0, 0, 0], ["La", "1a", 0, 0, 0.3892], ["La", "1b", 0.5, 0.5, 0.6581], ["Zn", "1b", 0.5, 0.5, 0.2109]], "relaxed_in": "r²SCAN", "starting_structure": "a calculated one from the Alexandria database"}, "values": {"sites": {"Sr": {"Vzz_1e21_V_per_m2": -3.23, "asymmetry": 0.16, "isotope": "87Sr", "quadrupole_coupling_size_MHz": 23.8, "highest_NQR_line_MHz": 3.97}, "La1": {"Vzz_1e21_V_per_m2": 4.64, "asymmetry": 0.31, "isotope": "139La", "quadrupole_coupling_size_MHz": 23.1, "highest_NQR_line_MHz": 4.91}, "La2": {"Vzz_1e21_V_per_m2": 2.8, "asymmetry": 0.79, "Vzz_axis": "towards a neighbouring La", "isotope": "139La", "quadrupole_coupling_size_MHz": 14.0, "highest_NQR_line_MHz": 2.79}, "Zn": {"Vzz_1e21_V_per_m2": -0.84, "asymmetry": 0.12, "isotope": "67Zn", "quadrupole_coupling_size_MHz": 2.46, "highest_NQR_line_MHz": 0.737}}}, "ground_state": {"method": "r²SCAN", "program": "dft", "energy_above_hull_meV_per_atom": null, "magnetic_order": "antiferromagnetic", "kind_of_order_is_decided_in_this_method": false}, "notes_on_the_results": {"notes": ["At Sr and Zn, a coarser mesh of k-points may change the gradient by up to a quarter, or by 0.04 × 10²¹ V/m² where it is small.", "The gradients are those of the magnetic state, whose order, uneven filling of the orbitals or slight distortion can give a site a gradient or an asymmetry that the structure's symmetry forbids. Where it makes a site's atoms differ, the largest is given. Vzz runs from −2.66 to +4.64 at La1 and from −3.23 to −2.29 at Sr. An NQR line leaves out the hyperfine field of that order, which would split it.", "The remaining notes are on the crystal's structure and ground state.", "The magnetic order is undecided, since the lowest states are too close to rank with confidence. DFT often gives a metal weak moments that the real one lacks, so this one's may not be real.", "In its magnetic order, a distortion shifts atoms by up to 0.05 Å, which is averaged out in the structure that is given.", "We don't give the energy above the hull, which is in doubt."]}, "run_times": {"this_property": ["r²SCAN single point with electric field gradients (16 atoms, 330 k-points, spin-polarised): 6.8 min on 16 vCPUs (Intel Xeon).", "r²SCAN single point with electric field gradients on a coarser k-mesh as a check (16 atoms, 160 k-points, spin-polarised): 11 min on 4 vCPUs (Intel Xeon).", "Together these used 2.5 vCPU-hours."]}}